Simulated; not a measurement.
{"formula": "Sc5MgRh6", "space_group": "Immm", "property": "Bader charges", "method": {"name": "r²SCAN, with Bader's analysis of the density", "program": "our DFT code", "known_error": "In our tests on over 100 crystals, our DFT code's and VASP's mean charges of an element differed by 0.01 e in the median, and by about 0.3 e at most, in perchlorates, where our DFT code's match a calculation with all the electrons."}, "notes": ["Sites are numbered by element in the order of the structure's list, and are given only where an element's atoms differ by 0.05 e or more.", "A Bader charge is not an oxidation state: in a salt it's usually smaller, and in an alloy it also counts how the atoms share the space.", "Our own script averages the atoms' charges, and gives any maximum of the density on a bond between two like atoms of a non-metal or metalloid to those atoms.", "Electrons between the atoms, as in an electride, count as an atom's unless the density has a maximum there."], "structure": {"cell": {"a": 4.507, "b": 6.391, "c": 13.501}, "sites": [["Sc", "2a", 0, 0, 0], ["Sc", "4i", 0, 0, 0.3393], ["Sc", "4j", 0.5, 0, 0.1684], ["Mg", "2d", 0.5, 0, 0.5], ["Rh", "4h", 0, 0.2547, 0.5], ["Rh", "8l", 0, 0.2482, 0.1676]], "relaxed_in": "r²SCAN", "starting_structure": "a calculated one from the Alexandria database"}, "values": {"mean_charges_e": {"Sc": 1.57, "Mg": 1.57, "Rh": -1.57}, "charges_of_unlike_sites_e": {"Rh1": -1.61, "Rh2": -1.55}, "mean_basin_volumes_Å3": {"Sc": 10.0, "Mg": 5.4, "Rh": 23.2}}, "ground_state": {"method": "r²SCAN", "program": "our DFT code", "energy_above_hull_meV_per_atom": 0, "magnetic_order": "none"}, "run_times": {"this_property": ["Our DFT code, r²SCAN single point with Bader charges (12 atoms, 480 k-points): 13 s on 16 vCPUs (AMD EPYC)."]}}